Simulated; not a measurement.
{"material": "amorphous Si₂N₂O", "defect": "Mo in place of Si", "method": "These results are calculated by density functional theory, in the hybrid HSE06 unless a key names another functional. The film is modelled by 6 periodic cells, with no surface, which were chosen from 32 for a low energy, a wide gap and few dangling bonds. First the learned potential PET-MAD-S 1.6 quenched 1 from the melt at about 60 K/ps, with springs to keep hot anions from pairing; learned NEP potentials quenched 5 from the melt at about 4 K/ps and a chosen density, with springs against gas molecules, and the learned PET-MAD-S 1.6 annealed those. r²SCAN then aged each by keeping whichever of over 100 local disturbances lowered it, and r²SCAN+rVV10 relaxed it to zero stress. Plain r²SCAN then relaxed its atoms once more. Each site is a random Si atom of a cell. The film only relaxes about the defect, and isn't melted or annealed with it, so an impurity that was there during growth may be bonded otherwise. Our plane-wave PAW DFT code relaxed each charge at fixed volume and spin, first in r²SCAN (500 eV) from distorted starts and from the neighbouring charges' structures, and then in HSE06 (450 eV) from the best of those, at the k-point (¼, ¼, ¼), with Γ too for the band edges. Spin–orbit coupling and zero-point motion are left out. Charged cells have Kumagai and Oba's correction, and vertical levels that of Gake et al., both in our own code, with the film's dielectric constants from perturbation theory in r²SCAN, at Γ in one to three of its cells.", "known_error": "In our tests, mostly on vacancies, H and main-group guests in oxides and nitrides, a site's thermodynamic level in HSE06 moved by 0.05 eV in VASP at the same structures (root mean square), by 0.2 in a cell four times as large, and by 0.2 with 60% more starts, which moved a mean of six sites by 0.1. Most hardly moved, and a few by 1 eV or more. Those starts moved HSE06's vertical levels by 0.4 eV, and formation energies in both HSE06 and r²SCAN by 0.2, apart from two sites in Si₃N₄. Where we compared them, HSE06's gaps of such cells lay from about 1.5 eV under measured ones (SiO₂ and AlN) to about 1 over (Nb₂O₅), so whether a level near an edge is in a real film's gap isn't settled.", "check_against_measurements": "We found no measured level of an identified defect in an amorphous nitride. In HSE06, eleven vertical levels in amorphous oxides were 0.9 eV from measured absorption, photoemission and detrapping energies (root mean square), which misses our bar of 0.6, though an absorption also has the attraction that these leave out. The error in a change was 1.2 eV, against 2.1 for predicting none. HSE06's thermodynamic levels in two silicate glasses failed against redox potentials in melts: under 80% of pairs were in order, and changes were worse than predicting none. A melt compensates each charge and these cells don't, and the errors follow the defect's charge, by about 1 eV for each unit.", "definitions": "A level is the Fermi level at which two relaxed charges are equal in energy, whatever barrier lies between them. A vertical level keeps the atoms of its first charge, and has no attraction between electron and hole. Each method's edges are its own highest filled and lowest empty levels of the same cell with nothing added. They can be tail states, and they and the film's own traps can lie on the miscoordinated atoms that a fast quench leaves. U is the level at which a charge gains an electron less that at which it loses one. It is given only at sites where every carrier is on or beside the defect, and the spin on the Mo changes in both steps with no bond between anions made or broken, so its mean needn't be the difference of the mean levels. A carrier counts as spread if under about half of it lies in a sphere of 15 atoms' volume. So small a cell can't hold a shallow, hydrogen-like state. A state with no unpaired electron is spin-restricted. Each method has its own state of each charge, which is the lowest that it found, except that one with a spread carrier has to be 0.7 eV lower to count, and one with a carrier trapped elsewhere 0.5 eV. Charges that weren't tried can be lower, as the film itself can trap further carriers. A bond is any contact within 0.45 Å of the covalent radii's sum that no third atom bridges at over 80°. Formation energies have the Fermi level at the method's own valence edge, and exchange atoms with bcc Mo and Si. They leave out what the glass itself gained, where undoing the defect shows a gain. If the Mo held all the change, its formal valence would be the charge plus 4. An atom's spin or share is that in its Voronoi cell.", "charges_tried": ["+2", "+1", "0", "−1"], "site": "3 of 6", "place_angstrom": [8.14, 5.13, 6.73], "bonds_of_the_Si_that_was_there_in_r2scan": "O at 1.65, N at 1.71, N at 1.74, N at 1.79 Å", "the_host_cells_atoms_by_number_of_bonds_in_r2scan": {"N": {"2": 1, "3": 42, "4": 1}, "O": {"2": 22}, "Si": {"4": 44}}, "structure_before_relaxing_made_from_the_r2scan_host": {"lattice_angstrom": [[10.882, 0.043, 0.028], [0.043, 10.531, -0.112], [0.028, -0.112, 10.928]], "positions_angstrom": {"N1": [3.54, 1.75, 7.59], "N2": [4.37, 1.35, 4.31], "N3": [6.91, 5.54, 5.62], "N4": [8.77, 7.48, 9.7], "N5": [7.25, 0.51, 3.97], "N6": [9.35, 7.92, 1.51], "N7": [2.83, 6.59, 3.69], "N8": [6.58, 8.0, 3.61], "N9": [4.87, 3.47, 5.88], "N10": [1.33, 0.74, 10.61], "N11": [2.66, 8.43, 6.0], "N12": [3.5, 10.51, 1.54], "N13": [9.22, 5.3, 0.28], "N14": [0.47, 10.29, 5.78], "N15": [8.69, 10.05, 10.65], "N16": [6.85, 6.48, 1.31], "N17": [10.92, 7.11, 3.71], "N18": [3.89, 5.09, 1.37], "N19": [2.04, 6.16, 10.32], "N20": [1.95, 9.88, 8.11], "N21": [6.34, 1.31, 6.62], "N22": [5.47, 5.63, 9.98], "N23": [1.88, 7.98, 1.6], "N24": [10.77, 5.55, 8.6], "N25": [2.93, 4.0, 3.85], "N26": [4.69, 7.68, 1.34], "N27": [8.09, 1.67, 8.77], "N28": [4.8, 7.43, 5.56], "N29": [6.72, 2.89, 4.08], "N30": [7.58, 9.65, 8.17], "N31": [2.05, 2.85, 5.73], "N32": [10.25, -0.04, 8.55], "N33": [5.35, 5.42, 3.75], "N34": [8.02, 5.11, 8.52], "N35": [9.54, 5.86, 6.01], "N36": [0.86, 2.49, 1.92], "N37": [0.3, 8.65, 10.29], "N38": [3.69, 9.12, 3.49], "N39": [1.55, 3.73, 10.6], "N40": [7.3, 3.44, 10.73], "N41": [10.88, 4.27, 4.09], "N42": [4.73, 9.72, 7.41], "N43": [5.84, 3.13, 8.7], "N44": [8.96, 3.05, 2.29], "O45": [6.29, 0.71, 10.39], "O46": [0.34, 7.77, 7.07], "O47": [1.95, 0.72, 3.89], "O48": [6.03, 8.27, 9.91], "O49": [2.86, 8.91, 10.51], "O50": [10.34, 1.63, 4.09], "O51": [3.95, 7.26, 8.25], "O52": [1.28, 5.48, 6.0], "O53": [9.19, 1.22, 6.46], "O54": [0.64, 2.01, 7.7], "O55": [7.22, 1.41, 1.57], "O56": [8.78, 5.78, 3.1], "O57": [8.95, 8.87, 4.18], "O58": [8.04, 3.49, 6.53], "O59": [10.03, 2.57, 10.71], "O60": [1.28, 5.42, 1.89], "O61": [6.84, 9.31, 5.75], "O62": [6.55, 7.17, 7.9], "O63": [6.74, 9.43, 1.44], "O64": [3.84, 0.51, 9.84], "O65": [0.08, 9.72, 2.98], "O66": [2.2, 4.15, 8.12], "Si67": [9.97, 5.73, 4.25], "Si68": [1.35, 4.88, 9.32], "Si69": [1.69, 7.78, 10.83], "Si70": [1.44, 6.79, 2.74], "Si71": [4.1, 8.18, 6.9], "Si72": [7.39, 8.16, 8.93], "Si73": [6.05, 1.45, 4.75], "Si74": [6.26, 7.97, 1.94], "Si75": [8.88, 3.58, 0.58], "Si76": [2.27, 5.05, 0.65], "Si77": [10.57, 2.9, 3.01], "Si78": [2.83, 0.15, 0.1], "Si79": [5.19, 6.1, 0.76], "Si80": [2.08, 2.7, 7.38], "Si81": [3.43, 8.73, 1.81], "Si82": [6.05, 4.27, 4.82], "Si83": [6.04, 6.73, 4.68], "Si84": [7.97, 2.02, 7.12], "Si85": [0.76, 10.09, 9.39], "Si86": [3.78, 5.25, 3.12], "Si87": [1.28, 9.05, 6.69], "Si88": [0.08, 6.16, 6.92], "Si89": [3.43, 7.88, 4.6], "Si90": [3.47, 0.17, 8.29], "Si91": [5.33, 7.04, 9.05], "Si92": [7.73, 2.02, 2.98], "Si93": [10.62, 0.82, 7.11], "Si94": [6.78, 2.12, 9.77], "Si95": [1.5, 4.24, 4.89], "Si96": [6.36, 10.09, 7.05], "Si97": [6.67, 4.49, 9.46], "Si98": [7.17, 0.12, 0.64], "Si99": [3.39, 0.25, 3.37], "Si100": [0.43, 0.3, 4.22], "Si101": [3.54, 2.79, 4.89], "Si102": [10.03, 8.44, 3.06], "Si103": [8.55, 6.32, 1.54], "Si104": [0.7, 2.42, 0.31], "Si105": [5.05, 2.54, 7.3], "Si106": [9.27, 5.8, 9.52], "Si107": [8.68, 0.1, 9.11], "Si108": [9.56, 8.53, 10.86], "Si109": [7.42, 9.37, 4.25], "Mo110": [8.14, 5.13, 6.73]}}, "gap_in_hse06_ev": 4.23, "gap_in_r2scan_ev": 3.28, "levels": [{"charges": "+2/+1", "above_valence_edge_in_hse06_ev": 0.04, "below_conduction_edge_in_hse06_ev": 4.2, "above_valence_edge_in_r2scan_ev": -1.06, "notes_on_hse06": ["Here a carrier lies mainly on the film's atoms beyond the defect's first neighbours at charge +2, in a trap that the film has anyway or that the defect made."]}, {"charges": "+1/0", "above_valence_edge_in_hse06_ev": 1.14, "below_conduction_edge_in_hse06_ev": 3.09, "above_valence_edge_in_r2scan_ev": 0.68}, {"charges": "0/−1", "above_valence_edge_in_hse06_ev": 2.52, "below_conduction_edge_in_hse06_ev": 1.72, "above_valence_edge_in_r2scan_ev": 1.97}], "vertical_levels": [{"from_charge": "+1", "to_charge": "0", "above_valence_edge_in_hse06_ev": 2.0, "below_conduction_edge_in_hse06_ev": 2.23}, {"from_charge": "0", "to_charge": "+1", "above_valence_edge_in_hse06_ev": 0.14, "below_conduction_edge_in_hse06_ev": 4.1}, {"from_charge": "0", "to_charge": "−1", "above_valence_edge_in_hse06_ev": 3.51, "below_conduction_edge_in_hse06_ev": 0.72}, {"from_charge": "−1", "to_charge": "0", "above_valence_edge_in_hse06_ev": 1.51, "below_conduction_edge_in_hse06_ev": 2.72}], "u_by_charge_in_hse06_ev": {"0": 1.38}, "states_in_hse06": [{"charge": "+2", "unpaired_electrons": 2, "carriers": "some trapped elsewhere in the film", "lowest_of_the_charges_tried_at_fermi_levels": "below 0.04 eV", "formation_energy_in_r2scan_ev": 4.23, "correction_included_in_hse06_ev": 1.31, "bonds_of_the_added_Mo": "N at 1.85, N at 1.86, O at 1.89, N at 1.98, O at 2.25 Å", "atoms_with_most_spin": [{"atom": "N36", "spin": 0.84, "from_the_added_atom_angstrom": 6.7, "bonds": "Si at 1.72, Si at 1.72 Å"}, {"atom": "Mo110", "spin": 0.79}], "other_minima": [{"uncorrected_energy_over_this_in_hse06_ev": 0.82, "unpaired_electrons": 0, "carriers": "on or beside the defect"}], "unpaired_electrons_tried_in_either_method": [0, 2], "starts": {"HSE06": 2, "r²SCAN": 13}, "largest_force_ev_per_angstrom": 0.01, "relaxed_positions_of_atoms_that_moved_over_0.15_angstrom": {"N34": [7.99, 4.98, 8.81], "N40": [7.25, 3.33, 10.85], "O48": [6.09, 8.17, 9.77], "O51": [4.09, 7.16, 8.15], "O53": [9.24, 1.37, 6.48], "O55": [7.4, 1.34, 1.56], "O58": [7.9, 3.55, 6.6], "O62": [6.78, 6.97, 7.86], "Si91": [5.42, 6.91, 8.98], "Si97": [6.61, 4.39, 9.63], "Mo110": [8.08, 5.42, 6.88]}}, {"charge": "+1", "unpaired_electrons": 1, "carriers": "on or beside the defect", "lowest_of_the_charges_tried_at_fermi_levels": "above 0.04 eV and below 1.14 eV", "formation_energy_in_r2scan_ev": 3.17, "correction_included_in_hse06_ev": 0.42, "bonds_of_the_added_Mo": "N at 1.85, N at 1.86, O at 1.90, N at 1.97, O at 2.26 Å", "atoms_with_most_spin": [{"atom": "Mo110", "spin": 0.79}], "other_minima": [{"uncorrected_energy_over_this_in_hse06_ev": 0.75, "unpaired_electrons": 3, "carriers": "some trapped elsewhere in the film"}], "unpaired_electrons_tried_in_either_method": [1, 3], "starts": {"HSE06": 2, "r²SCAN": 10}, "largest_force_ev_per_angstrom": 0.025, "relaxed_positions_of_atoms_that_moved_over_0.15_angstrom": {"N34": [7.99, 4.98, 8.8], "N40": [7.26, 3.33, 10.85], "O48": [6.09, 8.17, 9.77], "O51": [4.09, 7.16, 8.14], "O55": [7.38, 1.33, 1.58], "O58": [7.91, 3.55, 6.6], "O62": [6.78, 6.97, 7.86], "Si91": [5.43, 6.91, 8.97], "Si97": [6.62, 4.39, 9.63], "Mo110": [8.08, 5.41, 6.88]}}, {"charge": "0", "unpaired_electrons": 2, "carriers": "on or beside the defect", "lowest_of_the_charges_tried_at_fermi_levels": "above 1.14 eV and below 2.52 eV", "formation_energy_in_r2scan_ev": 3.85, "bonds_of_the_added_Mo": "N at 1.87, N at 1.92, O at 1.93, N at 2.02, O at 2.64 Å", "atoms_with_most_spin": [{"atom": "Mo110", "spin": 1.57}], "other_minima": [{"uncorrected_energy_over_this_in_hse06_ev": 0.14, "unpaired_electrons": 0}], "unpaired_electrons_tried_in_either_method": [0, 2], "starts": {"HSE06": 2, "r²SCAN": 12}, "largest_force_ev_per_angstrom": 0.013, "relaxed_positions_of_atoms_that_moved_over_0.15_angstrom": {"N34": [7.99, 4.98, 8.78], "N35": [9.7, 6.07, 5.88], "N40": [7.25, 3.35, 10.85], "O55": [7.41, 1.33, 1.59], "O58": [7.72, 3.45, 6.6], "Si97": [6.62, 4.41, 9.6], "Mo110": [8.21, 5.3, 6.8]}}, {"charge": "−1", "unpaired_electrons": 3, "carriers": "on or beside the defect", "lowest_of_the_charges_tried_at_fermi_levels": "above 2.52 eV", "formation_energy_in_r2scan_ev": 5.82, "correction_included_in_hse06_ev": 0.11, "bonds_of_the_added_Mo": "N at 1.97, O at 1.99, N at 2.01, N at 2.04 Å", "atoms_with_most_spin": [{"atom": "Mo110", "spin": 2.34}, {"atom": "N35", "spin": 0.12, "from_the_added_atom_angstrom": 2.0, "bonds": "Si at 1.70, Si at 1.70, Mo at 2.01 Å"}, {"atom": "O58", "spin": 0.11, "from_the_added_atom_angstrom": 2.0, "bonds": "Si at 1.56, Mo at 1.99 Å"}], "other_minima": [{"uncorrected_energy_over_this_in_hse06_ev": 0.31, "unpaired_electrons": 1}], "unpaired_electrons_tried_in_either_method": [1, 3], "starts": {"HSE06": 2, "r²SCAN": 14}, "largest_force_ev_per_angstrom": 0.026, "relaxed_positions_of_atoms_that_moved_over_0.15_angstrom": {"N3": [7.02, 5.58, 5.44], "N17": [10.99, 7.21, 3.61], "N34": [7.97, 4.94, 8.85], "N35": [9.71, 6.23, 5.83], "N40": [7.22, 3.32, 10.9], "N43": [5.74, 3.03, 8.85], "O45": [6.26, 0.63, 10.53], "O46": [0.46, 7.82, 7.19], "O53": [9.19, 1.39, 6.52], "O55": [7.49, 1.3, 1.61], "O58": [7.47, 3.41, 6.71], "Si67": [10.05, 5.85, 4.2], "Si97": [6.6, 4.38, 9.63], "Mo110": [8.33, 5.2, 6.86]}}]}